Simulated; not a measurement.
{"formula": "PbMoBr6", "space_group": "C2/m", "property": "orbital make-up of the electronic states", "method": {"name": "r²SCAN+U+rVV10 (U = 2.7 eV on Mo), with Löwdin's projections of the states", "program": "our DFT code", "known_error": "In our tests on eleven compounds of Cr to Ni, VASP's U, which acts on other orbitals than our DFT code's, gave the d states 1 to 9 points more of the valence edge, in one made the lowest empty state another band's, and moved the d states' centre up by up to 0.4 eV and the anion's p down by up to 0.6 in the five where those were compared, while another choice of orbitals often changes a share by 10 to 60% of itself."}, "notes": ["Our DFT code projects the states on free atoms' orbitals, made orthogonal by Löwdin's method, and our own script averages over energy, so counts and shares are approximate.", "A shell's centre is the mean energy of the middle 80% of its filled states, over all its element's atoms, and its marks are the means around their 10% and 90% points. Its count includes its share of the bonds, so a formally empty shell has one too.", "Energies are from the valence-band top, and states are counted down to −17 eV. A shell may have gaps between its marks, so its centre is a mean and needn't be a level. Weight in a distant band can pull a mark far out, and the centre too.", "The U lowers the filled states of the shell that it acts on and raises the empty ones, so these figures depend on its size.", "The shares of the highest filled and the lowest empty state are means over any states that are degenerate with them. Those within 0.3 eV can differ, since a flatter band nearby can outweigh that state.", "The rest of the states lies in shells that aren't named, such as most elements' outer s, or in no orbital, as between the atoms. Most metals' empty p shells aren't projected on, so their neighbours' counts and shares take in part of that weight.", "These states are calculated without spin–orbit coupling, which would split Br 4p and Pb 6p.", "The remaining notes are on the crystal's structure and ground state.", "r²SCAN+U+rVV10 can choose the wrong magnetic order, or give one to a crystal that really has none."], "caution": "The crystal's structure or ground state is in some doubt; see the notes after the results.", "structure": {"cell": {"a": 6.488, "b": 11.518, "c": 7.198, "beta": 100.13}, "sites": [["Pb", "2a", 0, 0, 0], ["Mo", "2c", 0, 0, 0.5], ["Br", "4i", 0.3269, 0, 0.7688], ["Br", "8j", -0.1629, 0.1568, 0.693]], "relaxed_in": "r²SCAN+U+rVV10 (U = 2.7 eV on Mo)", "starting_structure": "a calculated one from the Alexandria database"}, "values": {"filled_shells": {"Pb 6s": {"electrons_per_atom": 1.8, "centre_eV": -6.93, "lower_mark_eV": -9.0, "upper_mark_eV": -1.2}, "Pb 6p": {"electrons_per_atom": 1.5, "centre_eV": null, "lower_mark_eV": null, "upper_mark_eV": -1.5}, "Mo 4d": {"electrons_per_atom": 4.6, "centre_eV": -2.76, "lower_mark_eV": null, "upper_mark_eV": -0.5}, "Br 4p": {"electrons_per_atom": 5.3, "centre_eV": -2.0, "lower_mark_eV": -3.7, "upper_mark_eV": -0.6}}, "shares_within_0.3_eV_of_the_valence_band_top_percent": {"Br 4p": 73, "Mo 4d": 14, "Pb 6s": 11, "Pb 6p": 1, "the rest": 1}, "shares_within_0.3_eV_of_the_conduction_band_bottom_percent": {"Br 4p": 75, "Pb 6s": 17, "Mo 4d": 6, "Pb 6p": 1, "the rest": 1}, "shares_of_the_highest_filled_state_percent": {"Br 4p": 82, "Pb 6s": 17, "the rest": 1}, "shares_of_the_lowest_empty_state_percent": {"Br 4p": 78, "Pb 6s": 19, "Pb 6p": 1, "the rest": 1}}, "ground_state": {"method": "r²SCAN+U+rVV10", "program": "our DFT code", "energy_above_hull_meV_per_atom": 92, "magnetic_order": "antiferromagnetic"}, "notes_on_the_results": {"notes": ["Part of Pb 6p lies far down, among the s bands, which pull its lower mark down to −14.4 eV, and can pull its centre too, which comes out at −4.64 eV, so neither is given as a value.", "Part of Mo 4d lies far down, among the s bands, which pull its lower mark down to −5.7 eV, so that isn't given as a value.", "The remaining notes are on the crystal's structure and ground state.", "The crystal's relaxation moved far from the starting structure.", "The electrons with a U may settle in several states, and this is the lowest that a search found in this cell.", "The gap in r²SCAN+U+rVV10 may be too narrow, but a U on Mo or W can also open a gap in a crystal that is really a metal."]}, "run_times": {"this_property": ["Our DFT code, r²SCAN+U+rVV10 single point with density of states (16 atoms, 90 k-points, 360-point k-mesh for the density of states, spin-polarised): 2.3 min on 16 vCPUs (Intel Xeon)."]}}